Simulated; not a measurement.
{"formula": "InBO3", "space_group": "R-3c", "property": "point defect", "of": {"defect": "interstitial H"}, "method": {"name": "r²SCAN supercell at one k-point, searched from several starting structures in PBEsol, corrected for its size, and set against HSE06's band edges", "program": "VASP 6.6.1, with our DFT code for the band edges and the permittivity, and pydefect 0.10.1 for the correction", "known_error": "Hydrogen's levels were 0.07 eV from measured ones on average in eight semiconductors, though in wide gaps it came out deep where a shallow state is also seen; formation energies were 0.5 eV off for Schottky and Frenkel pairs, nearly all in halides, and a like calculation of neutral oxygen vacancies was 0.8 eV off."}, "notes": ["Charges from +1 to −1 were calculated, in a supercell of 80 atoms whose images lie 9.7 Å apart. There, at one mean-value k-point, away from Γ, VASP relaxed nine defect structures with PBEsol, and then, with r²SCAN, the best at each charge that the defect held. A relaxation stops, often at its first step in the second functional, once it is predicted to gain under 4 meV more in the first or 8 meV in the second, and that gain is counted. One that runs out of steps may have up to 50 meV left. The size correction (after Kumagai and Oba) uses a static permittivity of 9.3 to 9.5 by axis.", "Only its likeliest places were calculated, so a lower one may have been missed. Only the nearest neighbours are listed, so longer bonds may be left out. HSE06 often makes so wide a gap too narrow, by a few tenths of an eV or, in the widest, by over 2 eV, so levels may lie further from one edge or both than is given, and one just inside the true gap may be missed. The edges' error also passes into the formation energies of charged states, and of those with a shallow or localised carrier.", "The remaining notes are on the crystal's structure and ground state.", "The gap in r²SCAN is typically 20 to 30% too narrow, by our tests."], "caution": "Some of these results are doubtful; see the notes after them.", "values": {"host_band_gap_eV": 4.7, "stable_charges": [1, -1], "transition_levels": [{"charges": "+1/-1", "above_valence_band_eV": 4.01, "below_conduction_band_eV": 0.69}], "formation_energy_with_fermi_level_at_valence_band_top_eV": {"+1": -1.63, "-1": 6.39}, "formation_energy_with_fermi_level_in_mid_gap_eV": 0.72, "growth_for_these_energies": {"favours_the_defect": "most", "chemical_potentials_from_elements_at_0_K_eV": {"H": -0.71}, "in_equilibrium_with": ["H₂ gas at 1000 K and 1 bar"]}}, "structure": {"cell": {"a": 4.841, "c": 15.511}, "sites": [["In", "6b", 0, 0, 0], ["B", "6a", 0, 0, 0.25], ["O", "18e", 0.2844, 0, 0.25]], "relaxed_in": "r²SCAN", "starting_structure": "a measured one from the Crystallography Open Database"}, "ground_state": {"method": "r²SCAN", "program": "our DFT code", "energy_above_hull_meV_per_atom": 0, "magnetic_order": "none"}, "notes_on_the_results": {"notes": ["Aligned by the mean electrostatic potential, HSE06's valence-band top lies 0.83 eV below r²SCAN's, and its conduction-band bottom 0.26 eV above r²SCAN's, whose gap is 3.61 eV with the supercell's settings. Unless it is said below, a deep level stays put while those edges move, so its depth changes by that edge's shift.", "The level (+1/−1) takes more than one electron at once (negative U), and there the charge 0 lies 0.50 eV higher with its electron self-trapped (and its self-interaction taken out).", "At a charge of +1, it has 1 O at 1.10 Å. At a charge of −1, it has 1 B at 1.19 Å.", "These further numbers aren't settled. The distortion that traps the electron costs 1.16 eV, so that its light would peak at 3.35 eV.", "With the Fermi level at the valence-band top, the formation energy is 2.88 eV at a charge of 0. By these runs that charge is never stable.", "H₂ is taken as no richer than at 1000 K and 1 bar, and all else is at 0 K. Steam and hydrogen's other gaseous compounds are counted only as solids at 0 K, so in a crystal that hydrogen reduces easily the true formation energy is higher. With the Fermi level less than 1.63 eV above the valence-band top its energy is below zero, so it would form until it had pushed the Fermi level back."]}, "run_times": {"this_property": ["Our DFT code, r²SCAN single point (10 atoms, 108 k-points): 4 s on 4 vCPUs (AMD EPYC 9R45).", "Our DFT code, HSE06 single point (10 atoms, 4×4×4 k-mesh): 5 s on 16 vCPUs (AMD EPYC).", "Our DFT code, r²SCAN single point with band energies (10 atoms, 196 k-points, bands at 4 k-points): 6 s on 4 vCPUs (Intel Xeon 6975P-C).", "Our DFT code, r²SCAN DFPT Γ-point phonons, permittivity and Born charges with their ground state (10 atoms, 108 k-points, further k-points of its own for the field's response): 21 s on 4 vCPUs (Intel Xeon 6975P-C).", "pydefect, finite-size charge corrections, 16 runs: 2 to 5 s each on 4 vCPUs, summing to 43 s.", "Its runs, timed or not, include those on the perfect crystal, and any on an element, but not those behind its hull of competing phases."]}}